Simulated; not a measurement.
{"formula": "Cs2PtCl4", "space_group": "P4/mmm", "property": "refractive index and optical absorption", "method": {"name": "r²SCAN+rVV10 by independent particles, moved to HSE06's gap, without excitons, local fields, phonons or spin–orbit coupling", "program": "dft", "known_error": "In our tests on 54 crystals with direct gaps over 1.2 eV, it missed the refractive index measured below the gap by 3% on average, while Abbe numbers were about a quarter too high, and absorption near the edge was often only half the measured."}, "notes": ["If p, d or f levels of Pt form a band edge, spin–orbit coupling mixes them, which can brighten a weak or forbidden transition, though not one that parity forbids, and can shrink the spread between polarisations.", "If this gap lies between the filled and the empty d levels of Pt, excitations within that shell can absorb light far below it.", "The onsets share the error of HSE06's gap. We have no test on such crystals, and in our tests on nine compounds of Pd, Pt or Ir without moments, none an oxide, fluoride or chloride, HSE06 missed the measured gap by 0.3 eV on average, either way.", "The remaining notes are on the crystal's structure and ground state.", "In our tests on compounds of Rh, Ir, Pd, Pt or Au with oxygen or a halogen, the gap in r²SCAN+rVV10 was typically 30 to 50% narrower than HSE06's, which may itself be too wide.", "With spin–orbit coupling a gap in r²SCAN+rVV10 is usually too narrow, so it needn't be nearer the real one than the gap without."], "caution": "Some of these results are doubtful; see the notes after them.", "structure": {"cell": {"a": 7.274, "c": 4.703}, "sites": [["Cs", "2e", 0, 0.5, 0.5], ["Pt", "1a", 0, 0, 0], ["Cl", "4j", 0.2251, 0.2251, 0]], "relaxed_in": "r²SCAN+rVV10", "starting_structure": "a calculated one from the Materials Project"}, "values": {"refractive_index_at_long_wavelengths": 1.7, "electronic_permittivity": 2.89, "refractive_index_at_589_nm": 1.73, "refractive_index_at_589_nm_by_polarisation": {"across c": 1.77, "along c": 1.64}, "birefringence_at_long_wavelengths": 0.12, "birefringence_at_589_nm": 0.131, "abbe_number": 36, "onset_of_direct_absorption_at_1_per_μm_eV": 5.33, "onset_above_band_gap_eV": 1.72, "onset_of_direct_absorption_at_10_per_μm_eV": 5.65, "direct_absorption_at_589_nm_per_μm": 0, "efficiency_of_an_ideal_solar_cell_0.5_μm_thick_by_direct_absorption_percent": 0.0}, "ground_state": {"method": "r²SCAN+rVV10", "program": "dft", "energy_above_hull_meV_per_atom": 45, "magnetic_order": "none"}, "notes_on_the_results": {"notes": ["Every transition is moved up by 1.26 eV, which makes the least direct gap 3.61 eV, as in HSE06. That is also its band gap.", "The transition across r²SCAN+rVV10's least direct gap, at M, is forbidden or nearly so: its Kane energy 2|p|²/m is under 0.01 eV. The first transition at that point whose mean Kane energy is 1 eV or more lies 2.22 eV higher.", "Direct absorption that is under 1 per μm, but can still matter in a thick piece, begins at the least direct gap of 3.61 eV.", "Some polarisation reaches 1 per μm at 5.28 eV, and at 5.70 eV all of them do, a spread of 0.42 eV. By axis, it is first reached at 5.28 eV across c and 5.70 eV along c.", "Up to 11 eV, the mean ε₂, smoothed, has peaks of 2.4 at 5.9 eV, 4.0 at 7.0 eV and 2.8 at 9.8 eV.", "Spin–orbit coupling, which is left out, narrows the least direct gap by 0.29 eV, and may move the onsets by as much.", "The remaining notes are on the crystal's structure and ground state.", "The crystal's relaxation began in space group Cmcm with 14 atoms in the primitive cell, and ended within 0.03 Å of the higher symmetry of space group P4/mmm."]}, "run_times": {"this_property": ["HSE06 single point with band energies (7 atoms, 54 k-points, bands at 4 k-points): 15 s on 16 vCPUs (AMD EPYC).", "r²SCAN+rVV10 single point with independent-particle optics, 2 runs (7 atoms, 72 k-points): 13 s (1 k-point for the optics, 20 empty bands) and 90 s (48 empty bands) on 4 vCPUs (AMD EPYC).", "Together these used 11 vCPU-minutes."]}}